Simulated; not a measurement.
{"formula": "Sr3TiNb2O9", "space_group": "P-3m1", "property": "Bader charges", "method": {"name": "r²SCAN+U (U = 1.4 eV on Ti), with Bader's analysis of the density", "program": "our DFT code", "known_error": "In our tests on over 100 crystals, our DFT code's and VASP's mean charges of an element differed by 0.01 e in the median, and by about 0.3 e at most, in perchlorates, where our DFT code's match a calculation with all the electrons."}, "notes": ["A Bader charge is not an oxidation state: in a salt it's usually smaller, and in an alloy it also counts how the atoms share the space.", "Our own script averages the atoms' charges, and gives any maximum of the density on a bond between two like atoms of a non-metal or metalloid to those atoms.", "Electrons between the atoms, as in an electride, count as an atom's unless the density has a maximum there.", "The remaining notes are on the crystal's structure and ground state.", "r²SCAN+U can choose the wrong magnetic order, or give one to a crystal that really has none."], "caution": "The crystal's structure or ground state is in some doubt; see the notes after the results.", "values": {"mean_charges_e": {"Sr": 1.63, "Ti": 2.22, "Nb": 2.58, "O": -1.36}, "mean_basin_volumes_Å3": {"Sr": 16.2, "Ti": 7.1, "Nb": 9.4, "O": 13.0}}, "structure": {"cell": {"a": 5.652, "c": 6.928}, "sites": [["Sr", "1a", 0, 0, 0], ["Sr", "2d", "1/3", "2/3", 0.3384], ["Ti", "1b", 0, 0, 0.5], ["Nb", "2d", "1/3", "2/3", 0.8286], ["O", "3e", 0.5, 0, 0], ["O", "6i", 0.1654, 0.8346, 0.6648]], "relaxed_in": "r²SCAN+U (U = 1.4 eV on Ti)", "starting_structure": "a calculated one from the Alexandria database"}, "ground_state": {"method": "r²SCAN+U", "program": "our DFT code", "energy_above_hull_meV_per_atom": 2, "magnetic_order": "ferromagnetic", "kind_of_order_is_decided_in_this_method": false}, "notes_on_the_results": {"notes": ["The remaining notes are on the crystal's structure and ground state.", "The magnetic order is undecided, since the lowest states are too close to rank with confidence.", "The ground state's Fermi level lies about 0.9 eV above a gap of about 2.8 eV, with 2 electrons between them for every 15 atoms.", "The crystal comes out as a metal with its U, which suits insulators: a U favours moments, and an order of charges or orbitals that would open a gap can be missed."]}, "run_times": {"this_property": ["Our DFT code, r²SCAN+U single point with Bader charges (15 atoms, 486 k-points, spin-polarised): 46 s on 16 vCPUs (Intel Xeon)."]}}